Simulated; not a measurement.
{"material": "amorphous Lu₀.₆Hf₀.₄O₁.₇ on GaN", "family": "amorphous insulators on GaN and silicon carbide", "design": {"channel": "GaN", "host": "Lu", "guest": "Hf", "share": 0.4, "nitrogen": 0}, "what": "one periodic stack of amorphous Lu₀.₆Hf₀.₄O₁.₇ and GaN(0001), with two interfaces", "formula": "Ga120Hf16Lu24H18N120O77", "method": "Quenched from the melt with the learned potential PET-MAD, and partly relaxed in r²SCAN with the channel's inner planes held. The barriers use this stack's line-up, HSE06 edges for the channel, and dielectric-dependent PBE0 edges for the vibrating glass. The channel is two mirrored halves, whose backs are capped with hydrogen and face each other across a gap.", "check_against_measurements": {"summary": "Barriers for holes were compared with 18 photoemission values from three groups, mostly of simple oxides on GaN. A change of insulator within one group's values was 0.63 eV off, against 1.03 eV for predicting no change, but among the metal oxides alone it was hardly better than predicting no change. Barriers for electrons failed the same check (1.6 eV off, no better than no change), and oxynitrides, the interface's own dipole and the other properties are unchecked.", "properties": {"barrier for holes": {"bar": "missed, with an error in a change of 0.63 eV, where 0.5 was allowed and predicting no change gives 1.03", "least_change_taken_as_resolved": "0.65 eV"}}, "failed": {"barrier for electrons": "an error in a change of 1.63 eV, against a bar of 0.50 and 1.60 for predicting no change"}}, "known_limit": "Against 12 measured cases on GaN and SiC, ten of this method's conduction edges were within about 0.8 eV, as often high as low. MgO's was about 3 eV too low, and that of an oxide of Al and Ti 1.5 eV too high. So a change in the barrier for electrons between insulators was no better than predicting none.", "caveats": ["By our own rule, a cell is partly crystallised if its cations' strongest Bragg peak is over half a perfect crystal's. Glassy ones have 0.15 to 0.4 of it, and some lie between.", "The hybrid's gaps of these glasses can miss those of real films by about 2 eV either way. Silica's is 9.9 eV against a measured 8.9 (Afanas'ev and Stesmans, 2000), and MgO's barriers on GaN are 2.3 eV for holes and 0.1 for electrons, against a measured 1.2 and 2.8 (Supardan and colleagues, 2019)."], "quench_ps": 13.8, "partly_crystallised": false, "strongest_bragg_peak_of_the_cations": 0.31, "barriers_ev": {"electrons": 1.313, "holes": 1.536}, "r2scan_gap_at_one_k_point_ev": 2.424, "largest_force_left_ev_angstrom": 0.083, "structure_from_learned_potential": {"lattice_angstrom": [[9.567, 5.524, 0.0], [-9.567, 5.524, 0.0], [0.0, 0.0, 46.705]], "sites_fractional": [["Ga", 0.0018, 0.5065, 0.6003], ["Ga", 0.168, 0.8403, 0.5999], ["Ga", 0.0021, 0.0093, 0.6012], ["Ga", 0.1693, 0.3426, 0.6018], ["Ga", 0.3361, 0.6727, 0.6014], ["Ga", 0.3344, 0.1725, 0.5997], ["Ga", 0.5014, 0.51, 0.5997], ["Ga", 0.6681, 0.8428, 0.6014], ["Ga", 0.5034, 0.0068, 0.5997], ["Ga", 0.668, 0.3418, 0.5996], ["Ga", 0.8349, 0.6774, 0.6001], ["Ga", 0.837, 0.177, 0.6002], ["N", 0.1681, 0.673, 0.5874], ["N", 0.3355, 0.0057, 0.5863], ["N", 0.1681, 0.1745, 0.5875], ["N", 0.3339, 0.5056, 0.5866], ["N", 0.5024, 0.8403, 0.5869], ["N", 0.5013, 0.3408, 0.5866], ["N", 0.6689, 0.6765, 0.5868], ["N", 0.8353, 0.0089, 0.5872], ["N", 0.6699, 0.1752, 0.5868], ["N", 0.8352, 0.5093, 0.5869], ["N", 0.0018, 0.8422, 0.5869], ["N", 0.0022, 0.3406, 0.5866], ["Ga", 0.1671, 0.6673, 0.5454], ["Ga", 0.3337, 0.0006, 0.5449], ["Ga", 0.1666, 0.1678, 0.5455], ["Ga", 0.333, 0.5003, 0.5452], ["Ga", 0.5004, 0.8338, 0.5453], ["Ga", 0.5001, 0.3343, 0.5449], ["Ga", 0.667, 0.6681, 0.5451], ["Ga", 0.8335, 0.0008, 0.5454], ["Ga", 0.6673, 0.1676, 0.545], ["Ga", 0.8338, 0.5013, 0.5451], ["Ga", 0.0002, 0.8346, 0.5451], ["Ga", 0.0005, 0.334, 0.5451], ["N", 0.0, 0.5, 0.5314], ["N", 0.1667, 0.8333, 0.5314], ["N", 0.0, 0.0, 0.5314], ["N", 0.1667, 0.3333, 0.5314], ["N", 0.3333, 0.6667, 0.5314], ["N", 0.3333, 0.1667, 0.5314], ["N", 0.5, 0.5, 0.5314], ["N", 0.6667, 0.8333, 0.5314], ["N", 0.5, 0.0, 0.5314], ["N", 0.6667, 0.3333, 0.5314], ["N", 0.8333, 0.6667, 0.5314], ["N", 0.8333, 0.1667, 0.5314], ["Ga", 0.0, 0.5, 0.4895], ["Ga", 0.1667, 0.8333, 0.4895], ["Ga", 0.0, 0.0, 0.4895], ["Ga", 0.1667, 0.3333, 0.4895], ["Ga", 0.3333, 0.6667, 0.4895], ["Ga", 0.3333, 0.1667, 0.4895], ["Ga", 0.5, 0.5, 0.4895], ["Ga", 0.6667, 0.8333, 0.4895], ["Ga", 0.5, 0.0, 0.4895], ["Ga", 0.6667, 0.3333, 0.4895], ["Ga", 0.8333, 0.6667, 0.4895], ["Ga", 0.8333, 0.1667, 0.4895], ["N", 0.1667, 0.6667, 0.4758], ["N", 0.3333, 1.0, 0.4758], ["N", 0.1667, 0.1667, 0.4758], ["N", 0.3333, 0.5, 0.4758], ["N", 0.5, 0.8333, 0.4758], ["N", 0.5, 0.3333, 0.4758], ["N", 0.6667, 0.6667, 0.4758], ["N", 0.8333, 1.0, 0.4758], ["N", 0.6667, 0.1667, 0.4758], ["N", 0.8333, 0.5, 0.4758], ["N", 0.0, 0.8333, 0.4758], ["N", 1.0, 0.3333, 0.4758], ["Ga", 0.1667, 0.6667, 0.4339], ["Ga", 0.3333, 1.0, 0.4339], ["Ga", 0.1667, 0.1667, 0.4339], ["Ga", 0.3333, 0.5, 0.4339], ["Ga", 0.5, 0.8333, 0.4339], ["Ga", 0.5, 0.3333, 0.4339], ["Ga", 0.6667, 0.6667, 0.4339], ["Ga", 0.8333, 1.0, 0.4339], ["Ga", 0.6667, 0.1667, 0.4339], ["Ga", 0.8333, 0.5, 0.4339], ["Ga", 0.0, 0.8333, 0.4339], ["Ga", 1.0, 0.3333, 0.4339], ["N", 0.0, 0.5, 0.4202], ["N", 0.1667, 0.8333, 0.4202], ["N", 0.0, 0.0, 0.4202], ["N", 0.1667, 0.3333, 0.4202], ["N", 0.3333, 0.6667, 0.4202], ["N", 0.3333, 0.1667, 0.4202], ["N", 0.5, 0.5, 0.4202], ["N", 0.6667, 0.8333, 0.4202], ["N", 0.5, 0.0, 0.4202], ["N", 0.6667, 0.3333, 0.4202], ["N", 0.8333, 0.6667, 0.4202], ["N", 0.8333, 0.1667, 0.4202], ["Ga", 0.0, 0.5, 0.3783], ["Ga", 0.1667, 0.8333, 0.3783], ["Ga", 0.0, 0.0, 0.3783], ["Ga", 0.1667, 0.3333, 0.3783], ["Ga", 0.3333, 0.6667, 0.3783], ["Ga", 0.3333, 0.1667, 0.3783], ["Ga", 0.5, 0.5, 0.3783], ["Ga", 0.6667, 0.8333, 0.3783], ["Ga", 0.5, 0.0, 0.3783], ["Ga", 0.6667, 0.3333, 0.3783], ["Ga", 0.8333, 0.6667, 0.3783], ["Ga", 0.8333, 0.1667, 0.3783], ["N", 0.1667, 0.6667, 0.3646], ["N", 0.3333, 1.0, 0.3646], ["N", 0.1667, 0.1667, 0.3646], ["N", 0.3333, 0.5, 0.3646], ["N", 0.5, 0.8333, 0.3646], ["N", 0.5, 0.3333, 0.3646], ["N", 0.6667, 0.6667, 0.3646], ["N", 0.8333, 1.0, 0.3646], ["N", 0.6667, 0.1667, 0.3646], ["N", 0.8333, 0.5, 0.3646], ["N", 0.0, 0.8333, 0.3646], ["N", 1.0, 0.3333, 0.3646], ["H", 0.3333, 1.0, 0.3428], ["H", 0.1667, 0.1667, 0.3428], ["H", 0.3333, 0.5, 0.3428], ["H", 0.5, 0.8333, 0.3428], ["H", 0.6667, 0.6667, 0.3428], ["H", 0.6667, 0.1667, 0.3428], ["H", 0.8333, 0.5, 0.3428], ["H", 0.0, 0.8333, 0.3428], ["H", 1.0, 0.3333, 0.3428], ["Ga", 0.0021, 0.5002, 0.9972], ["Ga", 0.1723, 0.8346, 0.0003], ["Ga", 0.0005, 0.9985, 0.9992], ["Ga", 0.1648, 0.3286, 0.0018], ["Ga", 0.3338, 0.6611, 0.0005], ["Ga", 0.3358, 0.1668, 0.0016], ["Ga", 0.504, 0.4978, 0.0024], ["Ga", 0.6694, 0.8307, 0.9982], ["Ga", 0.504, 0.9991, 0.0003], ["Ga", 0.6675, 0.3304, 0.0028], ["Ga", 0.8339, 0.6612, 0.999], ["Ga", 0.8403, 0.1675, 0.9991], ["N", 0.1692, 0.6662, 0.0132], ["N", 0.3382, 0.9998, 0.0142], ["N", 0.1643, 0.1618, 0.0144], ["N", 0.3341, 0.495, 0.0143], ["N", 0.5027, 0.8296, 0.0131], ["N", 0.5011, 0.3308, 0.0155], ["N", 0.671, 0.6675, 0.0136], ["N", 0.8343, 0.9979, 0.0126], ["N", 0.6724, 0.1647, 0.0139], ["N", 0.8361, 0.4992, 0.0137], ["N", 0.0003, 0.8308, 0.0125], ["N", 0.0011, 0.3351, 0.0137], ["Ga", 0.1666, 0.6662, 0.0551], ["Ga", 0.3342, 0.9997, 0.0557], ["Ga", 0.1659, 0.1657, 0.0559], ["Ga", 0.3333, 0.4995, 0.0559], ["Ga", 0.5007, 0.8328, 0.0551], ["Ga", 0.4999, 0.3328, 0.0566], ["Ga", 0.668, 0.6677, 0.0555], ["Ga", 0.8334, 0.9998, 0.055], ["Ga", 0.6677, 0.166, 0.0556], ["Ga", 0.8347, 0.5007, 0.0554], ["Ga", 0.9998, 0.833, 0.055], ["Ga", 0.9996, 0.3341, 0.0553], ["N", 0.0, 0.5, 0.0693], ["N", 0.1667, 0.8333, 0.0693], ["N", 0.0, 0.0, 0.0693], ["N", 0.1667, 0.3333, 0.0693], ["N", 0.3333, 0.6667, 0.0693], ["N", 0.3333, 0.1667, 0.0693], ["N", 0.5, 0.5, 0.0693], ["N", 0.6667, 0.8333, 0.0693], ["N", 0.5, 0.0, 0.0693], ["N", 0.6667, 0.3333, 0.0693], ["N", 0.8333, 0.6667, 0.0693], ["N", 0.8333, 0.1667, 0.0693], ["Ga", 0.0, 0.5, 0.1112], ["Ga", 0.1667, 0.8333, 0.1112], ["Ga", 0.0, 0.0, 0.1112], ["Ga", 0.1667, 0.3333, 0.1112], ["Ga", 0.3333, 0.6667, 0.1112], ["Ga", 0.3333, 0.1667, 0.1112], ["Ga", 0.5, 0.5, 0.1112], ["Ga", 0.6667, 0.8333, 0.1112], ["Ga", 0.5, 0.0, 0.1112], ["Ga", 0.6667, 0.3333, 0.1112], ["Ga", 0.8333, 0.6667, 0.1112], ["Ga", 0.8333, 0.1667, 0.1112], ["N", 0.1667, 0.6667, 0.1249], ["N", 0.3333, 1.0, 0.1249], ["N", 0.1667, 0.1667, 0.1249], ["N", 0.3333, 0.5, 0.1249], ["N", 0.5, 0.8333, 0.1249], ["N", 0.5, 0.3333, 0.1249], ["N", 0.6667, 0.6667, 0.1249], ["N", 0.8333, 1.0, 0.1249], ["N", 0.6667, 0.1667, 0.1249], ["N", 0.8333, 0.5, 0.1249], ["N", 0.0, 0.8333, 0.1249], ["N", 1.0, 0.3333, 0.1249], ["Ga", 0.1667, 0.6667, 0.1668], ["Ga", 0.3333, 1.0, 0.1668], ["Ga", 0.1667, 0.1667, 0.1668], ["Ga", 0.3333, 0.5, 0.1668], ["Ga", 0.5, 0.8333, 0.1668], ["Ga", 0.5, 0.3333, 0.1668], ["Ga", 0.6667, 0.6667, 0.1668], ["Ga", 0.8333, 1.0, 0.1668], ["Ga", 0.6667, 0.1667, 0.1668], ["Ga", 0.8333, 0.5, 0.1668], ["Ga", 0.0, 0.8333, 0.1668], ["Ga", 1.0, 0.3333, 0.1668], ["N", 0.0, 0.5, 0.1805], ["N", 0.1667, 0.8333, 0.1805], ["N", 0.0, 0.0, 0.1805], ["N", 0.1667, 0.3333, 0.1805], ["N", 0.3333, 0.6667, 0.1805], ["N", 0.3333, 0.1667, 0.1805], ["N", 0.5, 0.5, 0.1805], ["N", 0.6667, 0.8333, 0.1805], ["N", 0.5, 0.0, 0.1805], ["N", 0.6667, 0.3333, 0.1805], ["N", 0.8333, 0.6667, 0.1805], ["N", 0.8333, 0.1667, 0.1805], ["Ga", 0.0, 0.5, 0.2224], ["Ga", 0.1667, 0.8333, 0.2224], ["Ga", 0.0, 0.0, 0.2224], ["Ga", 0.1667, 0.3333, 0.2224], ["Ga", 0.3333, 0.6667, 0.2224], ["Ga", 0.3333, 0.1667, 0.2224], ["Ga", 0.5, 0.5, 0.2224], ["Ga", 0.6667, 0.8333, 0.2224], ["Ga", 0.5, 0.0, 0.2224], ["Ga", 0.6667, 0.3333, 0.2224], ["Ga", 0.8333, 0.6667, 0.2224], ["Ga", 0.8333, 0.1667, 0.2224], ["N", 0.1667, 0.6667, 0.2361], ["N", 0.3333, 1.0, 0.2361], ["N", 0.1667, 0.1667, 0.2361], ["N", 0.3333, 0.5, 0.2361], ["N", 0.5, 0.8333, 0.2361], ["N", 0.5, 0.3333, 0.2361], ["N", 0.6667, 0.6667, 0.2361], ["N", 0.8333, 1.0, 0.2361], ["N", 0.6667, 0.1667, 0.2361], ["N", 0.8333, 0.5, 0.2361], ["N", 0.0, 0.8333, 0.2361], ["N", 1.0, 0.3333, 0.2361], ["H", 0.3333, 1.0, 0.258], ["H", 0.1667, 0.1667, 0.258], ["H", 0.3333, 0.5, 0.258], ["H", 0.5, 0.8333, 0.258], ["H", 0.6667, 0.6667, 0.258], ["H", 0.6667, 0.1667, 0.258], ["H", 0.8333, 0.5, 0.258], ["H", 0.0, 0.8333, 0.258], ["H", 1.0, 0.3333, 0.258], ["O", 0.6653, 0.5084, 0.6836], ["Lu", 0.668, 0.1919, 0.6674], ["O", 0.3009, 0.7744, 0.9093], ["O", 0.8339, 0.6005, 0.7491], ["O", 0.39, 0.6051, 0.8457], ["O", 0.0062, 0.5182, 0.9589], ["O", 0.7926, 0.4807, 0.8549], ["O", 0.9806, 0.4946, 0.6399], ["O", 0.1272, 0.5053, 0.6979], ["O", 0.816, 0.6464, 0.9583], ["O", 0.7667, 0.2304, 0.8487], ["O", 0.5829, 0.0056, 0.9063], ["O", 0.7185, 0.3567, 0.9095], ["Hf", 0.183, 0.0173, 0.9384], ["O", 0.8884, 0.3567, 0.7544], ["Lu", 0.7416, 0.0421, 0.8709], ["O", 0.7071, 0.6345, 0.9096], ["O", 0.0288, 0.5744, 0.8898], ["Lu", 0.7877, 0.9472, 0.7922], ["O", 0.1095, 0.712, 0.7517], ["O", 0.5289, 0.9996, 0.9614], ["Lu", 0.3396, 0.4701, 0.9393], ["O", 0.574, 0.7762, 0.7979], ["O", 0.6714, 0.3563, 0.6398], ["Lu", 0.3069, 0.207, 0.7203], ["Lu", 0.5463, 0.5929, 0.8183], ["Hf", 0.4813, 0.3549, 0.6634], ["O", 0.9373, 0.8916, 0.7783], ["O", 0.8431, 0.6903, 0.6405], ["O", 0.4596, 0.386, 0.856], ["O", 0.7479, 0.9963, 0.748], ["Hf", 0.5478, 0.5671, 0.8817], ["Hf", 0.4052, 0.9451, 0.884], ["O", 0.2487, 0.7984, 0.8538], ["Hf", 0.2421, 0.9759, 0.8308], ["O", 0.3506, 0.8551, 0.6892], ["O", 0.523, 0.7272, 0.7026], ["Lu", 0.937, 0.2, 0.7393], ["O", 0.1534, 0.0586, 0.8595], ["Hf", 0.0216, 0.3625, 0.6666], ["O", 0.8617, 0.1763, 0.959], ["Lu", 0.2335, 0.5801, 0.8793], ["O", 0.0351, 0.8231, 0.8249], ["Hf", 0.0276, 0.2272, 0.9294], ["O", 0.4524, 0.955, 0.7431], ["O", 0.1725, 0.8706, 0.6392], ["Lu", 0.9723, 0.5309, 0.7243], ["Lu", 0.0806, 0.682, 0.931], ["O", 0.9945, 0.9927, 0.9575], ["Lu", 0.6845, 0.4026, 0.7658], ["O", 0.295, 0.1348, 0.8044], ["Lu", 0.4185, 0.7948, 0.8225], ["O", 0.5103, 0.0323, 0.6391], ["O", 0.177, 0.855, 0.9607], ["Lu", 0.8932, 0.3247, 0.8061], ["O", 0.5341, 0.9301, 0.8539], ["O", 0.9635, 0.1906, 0.6918], ["O", 0.8297, 0.9332, 0.8985], ["O", 0.6568, 0.3223, 0.9634], ["Hf", 0.3434, 0.0049, 0.6618], ["O", 0.6806, 0.8264, 0.9574], ["O", 0.0388, 0.4521, 0.8439], ["O", 0.3489, 0.678, 0.6393], ["Lu", 0.6487, 0.6897, 0.6702], ["Hf", 0.3225, 0.2065, 0.8823], ["O", 0.9812, 0.674, 0.6904], ["Hf", 0.9707, 0.721, 0.7772], ["O", 0.3487, 0.1772, 0.6391], ["O", 0.2337, 0.0249, 0.7525], ["O", 0.3478, 0.6461, 0.9613], ["O", 0.84, 0.188, 0.6411], ["Lu", 0.0053, 0.6285, 0.8433], ["O", 0.6806, 0.0318, 0.6901], ["Lu", 0.4365, 0.0957, 0.7743], ["O", 0.315, 0.1615, 0.9632], ["Hf", 0.8656, 0.3796, 0.8804], ["O", 0.4405, 0.6331, 0.9048], ["O", 0.9907, 0.0135, 0.6409], ["O", 0.9302, 0.5518, 0.8007], ["O", 0.1396, 0.2154, 0.7424], ["Lu", 0.0132, 0.863, 0.6686], ["Hf", 0.8421, 0.0214, 0.665], ["Lu", 0.9227, 0.8886, 0.8618], ["O", 0.161, 0.1645, 0.9121], ["O", 0.6551, 0.238, 0.7958], ["Hf", 0.8357, 0.8202, 0.9328], ["O", 0.9505, 0.172, 0.7877], ["Hf", 0.8381, 0.5289, 0.6635], ["O", 0.6118, 0.4609, 0.8016], ["Lu", 0.327, 0.6559, 0.6807], ["O", 0.49, 0.2746, 0.7474], ["O", 0.0139, 0.8356, 0.9137], ["Lu", 0.2444, 0.8786, 0.7255], ["Lu", 0.4942, 0.8201, 0.9375], ["O", 0.8419, 0.9874, 0.8376], ["O", 0.1574, 0.3209, 0.9622], ["O", 0.4197, 0.1139, 0.8564], ["Lu", 0.1191, 0.1015, 0.7787], ["O", 0.2019, 0.9988, 0.6935], ["O", 0.4615, 0.3884, 0.9105], ["Lu", 0.6916, 0.1786, 0.9379], ["O", 0.8425, 0.3749, 0.6887], ["O", 0.1588, 0.4083, 0.9087], ["Hf", 0.5838, 0.9117, 0.7221], ["O", 0.3624, 0.3697, 0.691], ["O", 0.8354, 0.8665, 0.6881], ["Hf", 0.6485, 0.4632, 0.9375], ["O", 0.6894, 0.6892, 0.8518], ["O", 0.8702, 0.2179, 0.9026], ["O", 0.686, 0.8603, 0.6408], ["O", 0.5151, 0.4888, 0.9631], ["O", 0.1536, 0.3579, 0.6403], ["O", 0.342, 0.9156, 0.8024], ["Lu", 0.6068, 0.3185, 0.835], ["O", 0.5143, 0.5209, 0.639], ["O", 0.4829, 0.1836, 0.6856], ["O", 0.3357, 0.0617, 0.9073]]}, "structure_after_r2scan": {"lattice_angstrom": [[9.567, 5.524, 0.0], [-9.567, 5.524, 0.0], [0.0, 0.0, 46.705]], "sites_fractional": [["Ga", 0.0004, 0.504, 0.6005], ["Ga", 0.167, 0.838, 0.5998], ["Ga", 0.001, 0.0073, 0.6012], ["Ga", 0.1687, 0.3416, 0.6021], ["Ga", 0.3345, 0.6714, 0.6007], ["Ga", 0.3336, 0.1701, 0.5999], ["Ga", 0.4997, 0.5069, 0.6003], ["Ga", 0.6665, 0.8398, 0.6014], ["Ga", 0.5017, 0.0041, 0.5995], ["Ga", 0.6666, 0.3395, 0.5997], ["Ga", 0.8339, 0.6746, 0.6], ["Ga", 0.8356, 0.174, 0.6001], ["N", 0.1657, 0.6706, 0.5872], ["N", 0.3344, 0.0038, 0.5863], ["N", 0.1674, 0.1731, 0.5878], ["N", 0.3334, 0.504, 0.5867], ["N", 0.5021, 0.8386, 0.5866], ["N", 0.5, 0.3388, 0.5868], ["N", 0.6674, 0.6735, 0.5872], ["N", 0.8341, 0.0062, 0.5872], ["N", 0.6688, 0.1732, 0.5869], ["N", 0.8341, 0.5069, 0.587], ["N", 0.0007, 0.8404, 0.587], ["N", 0.0013, 0.3385, 0.5868], ["Ga", 0.1667, 0.667, 0.5453], ["Ga", 0.3336, 0.0005, 0.5449], ["Ga", 0.1665, 0.1678, 0.5457], ["Ga", 0.333, 0.5, 0.5453], ["Ga", 0.5005, 0.8338, 0.5452], ["Ga", 0.4999, 0.3342, 0.5451], ["Ga", 0.6666, 0.6677, 0.5453], ["Ga", 0.8333, 0.0006, 0.5454], ["Ga", 0.6672, 0.1675, 0.5451], ["Ga", 0.8338, 0.5011, 0.5452], ["Ga", 0.0001, 0.8345, 0.5452], ["Ga", 0.0006, 0.334, 0.5452], ["N", 0.0, 0.5, 0.5314], ["N", 0.1667, 0.8333, 0.5314], ["N", 0.0, 0.0, 0.5314], ["N", 0.1667, 0.3333, 0.5314], ["N", 0.3333, 0.6667, 0.5314], ["N", 0.3333, 0.1667, 0.5314], ["N", 0.5, 0.5, 0.5314], ["N", 0.6667, 0.8333, 0.5314], ["N", 0.5, 0.0, 0.5314], ["N", 0.6667, 0.3333, 0.5314], ["N", 0.8333, 0.6667, 0.5314], ["N", 0.8333, 0.1667, 0.5314], ["Ga", 0.0, 0.5, 0.4895], ["Ga", 0.1667, 0.8333, 0.4895], ["Ga", 0.0, 0.0, 0.4895], ["Ga", 0.1667, 0.3333, 0.4895], ["Ga", 0.3333, 0.6667, 0.4895], ["Ga", 0.3333, 0.1667, 0.4895], ["Ga", 0.5, 0.5, 0.4895], ["Ga", 0.6667, 0.8333, 0.4895], ["Ga", 0.5, 0.0, 0.4895], ["Ga", 0.6667, 0.3333, 0.4895], ["Ga", 0.8333, 0.6667, 0.4895], ["Ga", 0.8333, 0.1667, 0.4895], ["N", 0.1667, 0.6667, 0.4758], ["N", 0.3333, 1.0, 0.4758], ["N", 0.1667, 0.1667, 0.4758], ["N", 0.3333, 0.5, 0.4758], ["N", 0.5, 0.8333, 0.4758], ["N", 0.5, 0.3333, 0.4758], ["N", 0.6667, 0.6667, 0.4758], ["N", 0.8333, 1.0, 0.4758], ["N", 0.6667, 0.1667, 0.4758], ["N", 0.8333, 0.5, 0.4758], ["N", 0.0, 0.8333, 0.4758], ["N", 1.0, 0.3333, 0.4758], ["Ga", 0.1667, 0.6667, 0.4339], ["Ga", 0.3333, 1.0, 0.4339], ["Ga", 0.1667, 0.1667, 0.4339], ["Ga", 0.3333, 0.5, 0.4339], ["Ga", 0.5, 0.8333, 0.4339], ["Ga", 0.5, 0.3333, 0.4339], ["Ga", 0.6667, 0.6667, 0.4339], ["Ga", 0.8333, 1.0, 0.4339], ["Ga", 0.6667, 0.1667, 0.4339], ["Ga", 0.8333, 0.5, 0.4339], ["Ga", 0.0, 0.8333, 0.4339], ["Ga", 1.0, 0.3333, 0.4339], ["N", 0.0, 0.5, 0.4202], ["N", 0.1667, 0.8333, 0.4202], ["N", 0.0, 0.0, 0.4202], ["N", 0.1667, 0.3333, 0.4202], ["N", 0.3333, 0.6667, 0.4202], ["N", 0.3333, 0.1667, 0.4202], ["N", 0.5, 0.5, 0.4202], ["N", 0.6667, 0.8333, 0.4202], ["N", 0.5, 0.0, 0.4202], ["N", 0.6667, 0.3333, 0.4202], ["N", 0.8333, 0.6667, 0.4202], ["N", 0.8333, 0.1667, 0.4202], ["Ga", 0.0, 0.5, 0.3783], ["Ga", 0.1667, 0.8333, 0.3783], ["Ga", 0.0, 0.0, 0.3783], ["Ga", 0.1667, 0.3333, 0.3783], ["Ga", 0.3333, 0.6667, 0.3783], ["Ga", 0.3333, 0.1667, 0.3783], ["Ga", 0.5, 0.5, 0.3783], ["Ga", 0.6667, 0.8333, 0.3783], ["Ga", 0.5, 0.0, 0.3783], ["Ga", 0.6667, 0.3333, 0.3783], ["Ga", 0.8333, 0.6667, 0.3783], ["Ga", 0.8333, 0.1667, 0.3783], ["N", 0.1667, 0.6667, 0.3646], ["N", 0.3333, 1.0, 0.3646], ["N", 0.1667, 0.1667, 0.3646], ["N", 0.3333, 0.5, 0.3646], ["N", 0.5, 0.8333, 0.3646], ["N", 0.5, 0.3333, 0.3646], ["N", 0.6667, 0.6667, 0.3646], ["N", 0.8333, 1.0, 0.3646], ["N", 0.6667, 0.1667, 0.3646], ["N", 0.8333, 0.5, 0.3646], ["N", 0.0, 0.8333, 0.3646], ["N", 1.0, 0.3333, 0.3646], ["H", 0.3333, 1.0, 0.3428], ["H", 0.1667, 0.1667, 0.3428], ["H", 0.3333, 0.5, 0.3428], ["H", 0.5, 0.8333, 0.3428], ["H", 0.6667, 0.6667, 0.3428], ["H", 0.6667, 0.1667, 0.3428], ["H", 0.8333, 0.5, 0.3428], ["H", 0.0, 0.8333, 0.3428], ["H", 1.0, 0.3333, 0.3428], ["Ga", 0.9992, 0.4962, 0.9976], ["Ga", 0.1694, 0.8307, 0.0003], ["Ga", 0.997, 0.9945, 0.9991], ["Ga", 0.1617, 0.3245, 0.002], ["Ga", 0.3312, 0.6569, 0.0005], ["Ga", 0.3325, 0.1628, 0.0014], ["Ga", 0.5015, 0.494, 0.0024], ["Ga", 0.6664, 0.8272, 0.9983], ["Ga", 0.501, 0.9944, 0.0004], ["Ga", 0.6646, 0.326, 0.0029], ["Ga", 0.8308, 0.657, 0.9989], ["Ga", 0.8373, 0.1642, 0.9994], ["N", 0.167, 0.6627, 0.0132], ["N", 0.3356, 0.9963, 0.0141], ["N", 0.1614, 0.1579, 0.0145], ["N", 0.3317, 0.4909, 0.0143], ["N", 0.5002, 0.8254, 0.0133], ["N", 0.4985, 0.3269, 0.0154], ["N", 0.6685, 0.6639, 0.0136], ["N", 0.8317, 0.9946, 0.0127], ["N", 0.6694, 0.1604, 0.0141], ["N", 0.8332, 0.4954, 0.0138], ["N", 0.9976, 0.8274, 0.0124], ["N", 0.9988, 0.3316, 0.0138], ["Ga", 0.1664, 0.6659, 0.0551], ["Ga", 0.3338, 0.9994, 0.0556], ["Ga", 0.1656, 0.1652, 0.0559], ["Ga", 0.333, 0.499, 0.0559], ["Ga", 0.5004, 0.8323, 0.0552], ["Ga", 0.4996, 0.3324, 0.0565], ["Ga", 0.6678, 0.6673, 0.0554], ["Ga", 0.833, 0.9993, 0.055], ["Ga", 0.6673, 0.1655, 0.0557], ["Ga", 0.8343, 0.5003, 0.0554], ["Ga", 0.9994, 0.8326, 0.0549], ["Ga", 0.9993, 0.3337, 0.0554], ["N", 0.0, 0.5, 0.0693], ["N", 0.1667, 0.8333, 0.0693], ["N", 0.0, 0.0, 0.0693], ["N", 0.1667, 0.3333, 0.0693], ["N", 0.3333, 0.6667, 0.0693], ["N", 0.3333, 0.1667, 0.0693], ["N", 0.5, 0.5, 0.0693], ["N", 0.6667, 0.8333, 0.0693], ["N", 0.5, 0.0, 0.0693], ["N", 0.6667, 0.3333, 0.0693], ["N", 0.8333, 0.6667, 0.0693], ["N", 0.8333, 0.1667, 0.0693], ["Ga", 0.0, 0.5, 0.1112], ["Ga", 0.1667, 0.8333, 0.1112], ["Ga", 0.0, 0.0, 0.1112], ["Ga", 0.1667, 0.3333, 0.1112], ["Ga", 0.3333, 0.6667, 0.1112], ["Ga", 0.3333, 0.1667, 0.1112], ["Ga", 0.5, 0.5, 0.1112], ["Ga", 0.6667, 0.8333, 0.1112], ["Ga", 0.5, 0.0, 0.1112], ["Ga", 0.6667, 0.3333, 0.1112], ["Ga", 0.8333, 0.6667, 0.1112], ["Ga", 0.8333, 0.1667, 0.1112], ["N", 0.1667, 0.6667, 0.1249], ["N", 0.3333, 1.0, 0.1249], ["N", 0.1667, 0.1667, 0.1249], ["N", 0.3333, 0.5, 0.1249], ["N", 0.5, 0.8333, 0.1249], ["N", 0.5, 0.3333, 0.1249], ["N", 0.6667, 0.6667, 0.1249], ["N", 0.8333, 1.0, 0.1249], ["N", 0.6667, 0.1667, 0.1249], ["N", 0.8333, 0.5, 0.1249], ["N", 0.0, 0.8333, 0.1249], ["N", 1.0, 0.3333, 0.1249], ["Ga", 0.1667, 0.6667, 0.1668], ["Ga", 0.3333, 1.0, 0.1668], ["Ga", 0.1667, 0.1667, 0.1668], ["Ga", 0.3333, 0.5, 0.1668], ["Ga", 0.5, 0.8333, 0.1668], ["Ga", 0.5, 0.3333, 0.1668], ["Ga", 0.6667, 0.6667, 0.1668], ["Ga", 0.8333, 1.0, 0.1668], ["Ga", 0.6667, 0.1667, 0.1668], ["Ga", 0.8333, 0.5, 0.1668], ["Ga", 0.0, 0.8333, 0.1668], ["Ga", 1.0, 0.3333, 0.1668], ["N", 0.0, 0.5, 0.1805], ["N", 0.1667, 0.8333, 0.1805], ["N", 0.0, 0.0, 0.1805], ["N", 0.1667, 0.3333, 0.1805], ["N", 0.3333, 0.6667, 0.1805], ["N", 0.3333, 0.1667, 0.1805], ["N", 0.5, 0.5, 0.1805], ["N", 0.6667, 0.8333, 0.1805], ["N", 0.5, 0.0, 0.1805], ["N", 0.6667, 0.3333, 0.1805], ["N", 0.8333, 0.6667, 0.1805], ["N", 0.8333, 0.1667, 0.1805], ["Ga", 0.0, 0.5, 0.2224], ["Ga", 0.1667, 0.8333, 0.2224], ["Ga", 0.0, 0.0, 0.2224], ["Ga", 0.1667, 0.3333, 0.2224], ["Ga", 0.3333, 0.6667, 0.2224], ["Ga", 0.3333, 0.1667, 0.2224], ["Ga", 0.5, 0.5, 0.2224], ["Ga", 0.6667, 0.8333, 0.2224], ["Ga", 0.5, 0.0, 0.2224], ["Ga", 0.6667, 0.3333, 0.2224], ["Ga", 0.8333, 0.6667, 0.2224], ["Ga", 0.8333, 0.1667, 0.2224], ["N", 0.1667, 0.6667, 0.2361], ["N", 0.3333, 1.0, 0.2361], ["N", 0.1667, 0.1667, 0.2361], ["N", 0.3333, 0.5, 0.2361], ["N", 0.5, 0.8333, 0.2361], ["N", 0.5, 0.3333, 0.2361], ["N", 0.6667, 0.6667, 0.2361], ["N", 0.8333, 1.0, 0.2361], ["N", 0.6667, 0.1667, 0.2361], ["N", 0.8333, 0.5, 0.2361], ["N", 0.0, 0.8333, 0.2361], ["N", 1.0, 0.3333, 0.2361], ["H", 0.3333, 1.0, 0.258], ["H", 0.1667, 0.1667, 0.258], ["H", 0.3333, 0.5, 0.258], ["H", 0.5, 0.8333, 0.258], ["H", 0.6667, 0.6667, 0.258], ["H", 0.6667, 0.1667, 0.258], ["H", 0.8333, 0.5, 0.258], ["H", 0.0, 0.8333, 0.258], ["H", 1.0, 0.3333, 0.258], ["O", 0.6614, 0.5017, 0.6837], ["Lu", 0.6647, 0.1846, 0.6668], ["O", 0.2882, 0.7582, 0.9098], ["O", 0.8175, 0.5753, 0.7485], ["O", 0.3614, 0.5807, 0.8449], ["O", 0.0013, 0.5095, 0.9592], ["O", 0.7762, 0.4624, 0.8551], ["O", 0.9759, 0.4874, 0.6401], ["O", 0.1198, 0.4966, 0.6978], ["O", 0.8088, 0.6356, 0.9584], ["O", 0.7448, 0.2094, 0.8487], ["O", 0.5684, 0.9912, 0.906], ["O", 0.7061, 0.3408, 0.9096], ["Hf", 0.1726, 0.0057, 0.9387], ["O", 0.8705, 0.3329, 0.7539], ["Lu", 0.7242, 0.0229, 0.8706], ["O", 0.698, 0.62, 0.9095], ["O", 0.0141, 0.5568, 0.8897], ["Lu", 0.761, 0.9185, 0.7913], ["O", 0.0933, 0.6894, 0.7525], ["O", 0.5229, 0.9873, 0.9617], ["Lu", 0.3313, 0.4565, 0.9395], ["O", 0.5499, 0.7477, 0.7982], ["O", 0.6692, 0.3517, 0.6398], ["Lu", 0.2862, 0.1879, 0.7206], ["Lu", 0.5189, 0.5623, 0.8188], ["Hf", 0.4766, 0.3456, 0.6644], ["O", 0.9109, 0.8622, 0.7783], ["O", 0.8409, 0.6832, 0.6405], ["O", 0.4437, 0.3678, 0.8557], ["O", 0.7197, 0.9693, 0.7475], ["Hf", 0.5366, 0.548, 0.8825], ["Hf", 0.3892, 0.9283, 0.8841], ["O", 0.2305, 0.7798, 0.8546], ["Hf", 0.2203, 0.9525, 0.8314], ["O", 0.3501, 0.8465, 0.6899], ["O", 0.5137, 0.7153, 0.7014], ["Lu", 0.9111, 0.1718, 0.7387], ["O", 0.1336, 0.0367, 0.8599], ["Hf", 0.0159, 0.3531, 0.6666], ["O", 0.8544, 0.17, 0.9593], ["Lu", 0.2218, 0.5661, 0.88], ["O", 0.0134, 0.7996, 0.8253], ["Hf", 0.0179, 0.2157, 0.9298], ["O", 0.4295, 0.9335, 0.7435], ["O", 0.1706, 0.8648, 0.6391], ["Lu", 0.96, 0.5105, 0.7246], ["Lu", 0.0699, 0.6704, 0.9307], ["O", 0.9849, 0.9832, 0.9575], ["Lu", 0.6644, 0.3782, 0.7655], ["O", 0.269, 0.1086, 0.8044], ["Lu", 0.3981, 0.7725, 0.8227], ["O", 0.507, 0.0246, 0.6389], ["O", 0.1692, 0.8444, 0.9607], ["Lu", 0.8721, 0.2984, 0.806], ["O", 0.5157, 0.9074, 0.8541], ["O", 0.9578, 0.1815, 0.6917], ["O", 0.8098, 0.9103, 0.8978], ["O", 0.6503, 0.311, 0.9637], ["Hf", 0.3414, 0.9965, 0.662], ["O", 0.6737, 0.8171, 0.9575], ["O", 0.0136, 0.4237, 0.8439], ["O", 0.3423, 0.6808, 0.6385], ["Lu", 0.645, 0.6819, 0.6705], ["Hf", 0.3041, 0.1869, 0.8816], ["O", 0.9792, 0.6675, 0.6912], ["Hf", 0.9505, 0.6955, 0.777], ["O", 0.3474, 0.1703, 0.6393], ["O", 0.2089, 0.9992, 0.7521], ["O", 0.3442, 0.6356, 0.9616], ["O", 0.8372, 0.1807, 0.641], ["Lu", 0.9889, 0.6053, 0.8429], ["O", 0.6765, 0.0265, 0.6908], ["Lu", 0.4123, 0.0707, 0.7747], ["O", 0.3053, 0.1504, 0.9632], ["Hf", 0.8517, 0.3603, 0.88], ["O", 0.4308, 0.6194, 0.9044], ["O", 0.9871, 0.0077, 0.6409], ["O", 0.9124, 0.5272, 0.8003], ["O", 0.1167, 0.1919, 0.7429], ["Lu", 0.0092, 0.855, 0.6682], ["Hf", 0.8372, 0.0128, 0.665], ["Lu", 0.8974, 0.8627, 0.8606], ["O", 0.1501, 0.1523, 0.912], ["O", 0.6341, 0.2141, 0.7955], ["Hf", 0.8258, 0.8071, 0.9326], ["O", 0.9237, 0.1433, 0.787], ["Hf", 0.8348, 0.5225, 0.6638], ["O", 0.5949, 0.4389, 0.8016], ["Lu", 0.3175, 0.6426, 0.6794], ["O", 0.4671, 0.2509, 0.7478], ["O", 0.004, 0.8232, 0.9145], ["Lu", 0.2223, 0.8548, 0.7248], ["Lu", 0.4867, 0.808, 0.9372], ["O", 0.8197, 0.9642, 0.8368], ["O", 0.1495, 0.3092, 0.9624], ["O", 0.4016, 0.094, 0.856], ["Lu", 0.0934, 0.0724, 0.7786], ["O", 0.1964, 0.9888, 0.6931], ["O", 0.4515, 0.3735, 0.9108], ["Lu", 0.682, 0.1654, 0.9376], ["O", 0.8361, 0.3657, 0.6886], ["O", 0.1484, 0.3954, 0.9091], ["Hf", 0.5603, 0.8969, 0.7203], ["O", 0.3527, 0.3533, 0.6918], ["O", 0.8332, 0.859, 0.688], ["Hf", 0.6406, 0.4499, 0.9376], ["O", 0.6691, 0.6673, 0.8512], ["O", 0.8575, 0.1998, 0.9024], ["O", 0.6818, 0.8525, 0.6409], ["O", 0.5083, 0.4781, 0.9631], ["O", 0.1539, 0.3581, 0.6408], ["O", 0.3186, 0.8911, 0.8028], ["Lu", 0.5916, 0.2983, 0.8352], ["O", 0.5075, 0.5124, 0.6398], ["O", 0.4816, 0.1747, 0.6853], ["O", 0.321, 0.0459, 0.9071]]}, "definitions": "The barrier for holes is the channel's valence edge less the insulator's, and that for electrons is the insulator's conduction edge less the channel's. By our own rule, the glass's valence edge passes over one filled level for every 20 anions, which in oxides usually puts it 0.2 to 0.7 eV under the highest, and with nitrogen can put it further. Its conduction edge passes over up to as many empty levels that are spread over fewer than ten atoms.", "run_times": ["r²SCAN and HSE06 on the channel's crystal (4 atoms): 11 s on 16 vCPUs (Intel Xeon).", "melt, quench and vibrations of the glass with PET-MAD, 6 runs (100 atoms): 802 to 2,459 s each on 4 vCPUs (AMD EPYC, Intel Xeon).", "r²SCAN relaxation of the glass in the DFT code, 6 runs (100 atoms): 133 to 965 s each on 16 vCPUs (AMD EPYC, Intel Xeon).", "levels of the glass in the DFT code, once with HSE06 and twice with dielectric-dependent PBE0, 6 runs (100 atoms): 491 to 914 s each on 16 vCPUs (AMD EPYC).", "melt and quench of the insulator on the channel with PET-MAD, 10 runs (285 atoms): 1,176 to 3,725 s each on 16 vCPUs (AMD EPYC, Intel Xeon).", "r²SCAN relaxation of the stack in the DFT code, 10 runs (375 atoms): 430 to 641 s each on 16 vCPUs (AMD EPYC, Intel Xeon)."]}